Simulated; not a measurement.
{"formula": "LaMgIrIn3", "space_group": "Pmma", "property": "Mössbauer parameters", "of": {"nucleus": "193Ir"}, "method": {"name": "r²SCAN", "program": "dft", "known_error": "These runs use's own PAW data, which differ from the ground state's."}, "notes": ["Spin–orbit coupling is left out, which can move the gradients at and beside Ir and In. In our tests it moved some heavy elements' by next to nothing, and Bi's in Bi₂Se₃ by over half."], "values": {"sites": {"Ir": {"isomer_shift_mm_per_s": -0.02, "quadrupole_splitting_mm_per_s": 0.97, "Vzz_1e21_V_per_m2": 6.25, "asymmetry": 0.23, "Vzz_axis": "along c"}}}, "structure": {"cell": {"a": 8.396, "b": 4.392, "c": 7.473}, "sites": [["La", "2e", 0.25, 0, 0.3962], ["Mg", "2a", 0, 0, 0], ["Ir", "2e", 0.25, 0, 0.7918], ["In", "2f", 0.25, 0.5, 0.0505], ["In", "4j", 0.0582, 0.5, 0.6967]], "relaxed_in": "r²SCAN", "starting_structure": "a guess, made by putting other elements into another crystal's structure, and relaxing or resizing it with learned potentials"}, "ground_state": {"method": "r²SCAN", "program": "dft", "energy_above_hull_meV_per_atom": 0, "magnetic_order": "none"}, "notes_on_the_results": {"notes": ["The parameters are for atoms at rest. Velocities are for the γ ray of 73 keV. The splitting has the sign of eQVzz, for the ground level's tabulated quadrupole moment Q of +751 mb (Stone, IAEA, INDC(NDS)-0833, 2021).", "By Löwdin's projections in the DFT code, Ir's d orbitals hold 8.28 electrons, and dxy + dx²−y² − (dxz + dyz)/2 − dz² is 0.00, with z along the axis of Vzz. These counts move charge from anions to cations, so they compare only between sites with like neighbours, and to about 0.03 electron. A positive imbalance makes Vzz more positive, but uneven p orbitals, which aren't counted, often outweigh it.", "The isomer shift is against Ir metal, from the density at the nucleus by a straight line that is fitted to the measured shifts of 7 sites. So few sites make the known error itself unsure, and five of them are complex ions, which we calculated in salts of our own choice."]}, "run_times": {"this_property": ["r²SCAN single point with electric field gradients (12 atoms, 672 k-points): 2.3 min on 4 vCPUs (Intel Xeon).", "r²SCAN single point with electric field gradients on a coarser k-mesh as a check (12 atoms, 320 k-points): 42 s on 4 vCPUs (Intel Xeon).", "r²SCAN single point (12 atoms, 320 k-points): 15 s on 16 vCPUs (AMD EPYC).", "Together these used 16 vCPU-minutes."]}}